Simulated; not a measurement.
{"material": "amorphous Si₀.₉Mg₀.₁O₁.₉ on GaN", "family": "amorphous insulators on GaN and silicon carbide", "design": {"channel": "GaN", "host": "Si", "guest": "Mg", "share": 0.1, "nitrogen": 0}, "what": "one cell of amorphous Si₀.₉Mg₀.₁O₁.₉", "formula": "Mg4O76Si36", "method": "Quenched from the melt with the learned potential PET-MAD, which also gave the vibrations, and relaxed with its cell in r²SCAN (our DFT code). The gap with vibrations is from one snapshot, so its difference from the gap at rest is noisy. A gap is at Γ. It passes over one filled level for every 20 anions, and up to as many empty ones that are spread over fewer than ten atoms. The optical permittivity is from r²SCAN in VASP.", "check_against_measurements": {"summary": "Barriers for holes were compared with 18 photoemission values from three groups, mostly of simple oxides on GaN. A change of insulator within one group's values was 0.63 eV off, against 1.03 eV for predicting no change, but among the metal oxides alone it was hardly better than predicting no change. Barriers for electrons failed the same check (1.6 eV off, no better than no change), and oxynitrides, the interface's own dipole and the other properties are unchecked.", "properties": {"barrier for holes": {"bar": "missed, with an error in a change of 0.63 eV, where 0.5 was allowed and predicting no change gives 1.03", "least_change_taken_as_resolved": "0.65 eV"}}, "failed": {"barrier for electrons": "an error in a change of 1.63 eV, against a bar of 0.50 and 1.60 for predicting no change"}}, "known_limit": "Against 12 measured cases on GaN and SiC, ten of this method's conduction edges were within about 0.8 eV, as often high as low. MgO's was about 3 eV too low, and that of an oxide of Al and Ti 1.5 eV too high. So a change in the barrier for electrons between insulators was no better than predicting none.", "caveats": ["By our own rule, a cell is partly crystallised if its cations' strongest Bragg peak is over half a perfect crystal's. Glassy ones have 0.15 to 0.4 of it, and some lie between.", "The hybrid's gaps of these glasses can miss those of real films by about 2 eV either way. Silica's is 9.9 eV against a measured 8.9 (Afanas'ev and Stesmans, 2000), and MgO's barriers on GaN are 2.3 eV for holes and 0.1 for electrons, against a measured 1.2 and 2.8 (Supardan and colleagues, 2019)."], "quench_ps": 13.8, "partly_crystallised": false, "density_g_cm3": 2.407, "optical_permittivity_zz": 2.243, "gap_ev": {"r2scan": 5.136, "hse06": 6.252, "dielectric_dependent_pbe0": 9.028, "dielectric_dependent_pbe0_with_vibrations": 8.587}, "cations": {"Mg": {"anions_around": 4.5, "median_bond_angstrom": 2.049}, "Si": {"anions_around": 4.0, "median_bond_angstrom": 1.623}}, "largest_force_left_ev_angstrom": 0.046, "structure_from_learned_potential": {"lattice_angstrom": [[11.731, 0.0, 0.0], [0.0, 11.731, 0.0], [0.0, 0.0, 11.731]], "sites_fractional": [["Si", 0.4992, 0.472, 0.4352], ["O", 0.5437, 0.3484, 0.9679], ["O", 0.8463, 0.7223, 0.208], ["O", 0.5012, 0.4649, 0.5743], ["O", 0.345, 0.6049, 0.6603], ["O", 0.9965, 0.9375, 0.1889], ["Si", 0.7889, 0.7867, 0.319], ["Mg", 0.577, 0.7631, 0.1916], ["O", 0.1841, 0.3829, 0.5904], ["Si", 0.704, 0.0345, 0.304], ["O", 0.2445, 0.6711, 0.0521], ["O", 0.0418, 0.329, 0.3396], ["Si", 0.4262, 0.4089, 0.9285], ["Si", 0.3814, 0.9891, 0.9692], ["O", 0.4167, 0.1712, 0.2491], ["O", 0.7038, 0.2095, 0.043], ["O", 0.3898, 0.5085, 0.0151], ["Si", 0.103, 0.8621, 0.2233], ["O", 0.7441, 0.0458, 0.6804], ["O", 0.5861, 0.0271, 0.2357], ["Si", 0.3113, 0.6052, 0.3479], ["Si", 0.1708, 0.2638, 0.6559], ["O", 0.8361, 0.4052, 0.3989], ["O", 0.0703, 0.7298, 0.246], ["Si", 0.6569, 0.2805, 0.9331], ["Si", 0.2178, 0.8006, 0.0079], ["O", 0.9655, 0.5301, 0.2602], ["O", 0.8005, 0.9325, 0.3129], ["O", 0.0436, 0.2023, 0.642], ["O", 0.0561, 0.1171, 0.4333], ["O", 0.3926, 0.9502, 0.3224], ["O", 0.965, 0.3134, 0.8738], ["O", 0.1225, 0.2018, 0.9878], ["O", 0.0757, 0.1421, 0.2246], ["Si", 0.1049, 0.1019, 0.5654], ["Si", 0.4624, 0.5389, 0.6874], ["O", 0.1675, 0.918, 0.3318], ["O", 0.2445, 0.2331, 0.3655], ["O", 0.2099, 0.2602, 0.7857], ["Si", 0.1125, 0.2109, 0.3347], ["Si", 0.3568, 0.6035, 0.1089], ["O", 0.6519, 0.2682, 0.396], ["Si", 0.2911, 0.8725, 0.3762], ["O", 0.1063, 0.9761, 0.6169], ["O", 0.3164, 0.8685, 0.9424], ["O", 0.0143, 0.495, 0.4813], ["Si", 0.6116, 0.897, 0.9527], ["Mg", 0.0505, 0.0629, 0.0782], ["O", 0.8881, 0.9085, 0.7825], ["O", 0.7951, 0.1296, 0.2407], ["Mg", 0.9483, 0.0442, 0.3007], ["Si", 0.8598, 0.9408, 0.916], ["Si", 0.2422, 0.2155, 0.9117], ["Si", 0.8768, 0.6078, 0.749], ["O", 0.9202, 0.2566, 0.0912], ["Si", 0.6472, 0.7221, 0.7662], ["O", 0.6691, 0.0623, 0.4353], ["O", 0.2221, 0.5457, 0.4338], ["Si", 0.9772, 0.7292, 0.9534], ["Si", 0.9285, 0.7717, 0.5382], ["Si", 0.7952, 0.919, 0.6812], ["O", 0.2993, 0.5462, 0.223], ["Si", 0.2252, 0.6435, 0.7209], ["O", 0.302, 0.0913, 0.9181], ["O", 0.7435, 0.3488, 0.2106], ["O", 0.215, 0.5963, 0.8447], ["O", 0.4378, 0.5885, 0.3989], ["O", 0.7524, 0.3732, 0.8933], ["O", 0.5058, 0.9824, 0.9148], ["O", 0.2792, 0.8769, 0.5135], ["O", 0.4246, 0.3674, 0.3802], ["O", 0.8742, 0.739, 0.4169], ["O", 0.0983, 0.7949, 0.9397], ["O", 0.9927, 0.6387, 0.0604], ["O", 0.3959, 0.0078, 0.1055], ["O", 0.6183, 0.2061, 0.6088], ["Si", 0.9649, 0.4407, 0.3661], ["O", 0.445, 0.4544, 0.7979], ["O", 0.7545, 0.6418, 0.8003], ["Si", 0.7051, 0.173, 0.7104], ["Si", 0.8556, 0.3547, 0.8015], ["O", 0.3286, 0.3132, 0.9518], ["O", 0.9379, 0.0359, 0.9674], ["O", 0.9694, 0.6444, 0.8454], ["O", 0.8704, 0.8947, 0.5672], ["O", 0.8846, 0.4711, 0.7334], ["O", 0.6937, 0.8242, 0.6837], ["O", 0.6239, 0.478, 0.3729], ["O", 0.1929, 0.8795, 0.1189], ["O", 0.0824, 0.4149, 0.0391], ["O", 0.8756, 0.8147, 0.9776], ["O", 0.8973, 0.6757, 0.6315], ["O", 0.4534, 0.6875, 0.1383], ["O", 0.7244, 0.9673, 0.9129], ["Si", 0.1662, 0.8529, 0.5917], ["Si", 0.7139, 0.378, 0.3435], ["O", 0.2995, 0.742, 0.3358], ["O", 0.4594, 0.1661, 0.4608], ["O", 0.2317, 0.1608, 0.5812], ["O", 0.6583, 0.764, 0.3288], ["Si", 0.0195, 0.3044, 0.0008], ["O", 0.6196, 0.8675, 0.0821], ["Si", 0.5966, 0.1739, 0.4787], ["Si", 0.3834, 0.2367, 0.3668], ["Si", 0.1399, 0.5031, 0.5355], ["Mg", 0.1388, 0.5494, 0.9769], ["O", 0.8134, 0.2588, 0.7118], ["O", 0.6367, 0.1918, 0.8291], ["O", 0.5934, 0.7808, 0.8768], ["O", 0.5574, 0.6366, 0.7072], ["Si", 0.7926, 0.2378, 0.1434], ["O", 0.0653, 0.7854, 0.5239], ["O", 0.127, 0.5895, 0.6389], ["Si", 0.4473, 0.0379, 0.2279], ["Si", 0.9652, 0.6529, 0.1982], ["O", 0.207, 0.7824, 0.7021]]}, "structure_after_r2scan": {"lattice_angstrom": [[11.592, -0.064, 0.294], [-0.064, 11.786, 0.313], [0.294, 0.313, 11.753]], "sites_fractional": [["Si", 0.5006, 0.4705, 0.4351], ["O", 0.5348, 0.3498, 0.9739], ["O", 0.8497, 0.7186, 0.2187], ["O", 0.5053, 0.4713, 0.5741], ["O", 0.3452, 0.606, 0.6541], ["O", 0.9979, 0.9441, 0.195], ["Si", 0.7839, 0.7845, 0.3232], ["Mg", 0.5671, 0.7426, 0.1971], ["O", 0.1823, 0.3839, 0.5798], ["Si", 0.7005, 0.0309, 0.3032], ["O", 0.2737, 0.6781, 0.0513], ["O", 0.0532, 0.3322, 0.3494], ["Si", 0.4189, 0.4063, 0.9273], ["Si", 0.3863, 0.0022, 0.9624], ["O", 0.4411, 0.1827, 0.2475], ["O", 0.6922, 0.2125, 0.0539], ["O", 0.3578, 0.4912, 0.0173], ["Si", 0.1042, 0.8654, 0.2219], ["O", 0.7569, 0.0553, 0.6974], ["O", 0.5952, 0.028, 0.2216], ["Si", 0.3142, 0.6123, 0.3457], ["Si", 0.1675, 0.2627, 0.6464], ["O", 0.8379, 0.3921, 0.4035], ["O", 0.0712, 0.7329, 0.2527], ["Si", 0.6498, 0.2814, 0.9398], ["Si", 0.2301, 0.8026, 0.0065], ["O", 0.9716, 0.5291, 0.2687], ["O", 0.7954, 0.9291, 0.3131], ["O", 0.0408, 0.1959, 0.6407], ["O", 0.0587, 0.1139, 0.4344], ["O", 0.395, 0.9621, 0.3097], ["O", 0.9602, 0.3114, 0.8585], ["O", 0.1148, 0.2011, 0.9759], ["O", 0.0686, 0.1518, 0.2252], ["Si", 0.1063, 0.0999, 0.5646], ["Si", 0.4649, 0.5461, 0.6838], ["O", 0.1711, 0.9174, 0.3252], ["O", 0.2509, 0.2257, 0.3506], ["O", 0.2088, 0.262, 0.7728], ["Si", 0.115, 0.2118, 0.3317], ["Si", 0.3699, 0.5905, 0.1086], ["O", 0.6527, 0.2614, 0.4027], ["Si", 0.2966, 0.8757, 0.3647], ["O", 0.1132, 0.9732, 0.6171], ["O", 0.3292, 0.8786, 0.9415], ["O", 0.0079, 0.4933, 0.4888], ["Si", 0.5941, 0.8901, 0.9567], ["Mg", 0.0302, 0.0767, 0.0801], ["O", 0.8866, 0.9027, 0.7902], ["O", 0.7961, 0.1296, 0.2438], ["Mg", 0.9492, 0.0435, 0.3117], ["Si", 0.8612, 0.9303, 0.9253], ["Si", 0.2374, 0.2129, 0.8978], ["Si", 0.8736, 0.6173, 0.7601], ["O", 0.9156, 0.2469, 0.0787], ["Si", 0.6416, 0.7274, 0.7706], ["O", 0.6564, 0.0519, 0.434], ["O", 0.216, 0.5672, 0.4379], ["Si", 0.9915, 0.7228, 0.9577], ["Si", 0.9252, 0.7833, 0.5407], ["Si", 0.7996, 0.9267, 0.6891], ["O", 0.2955, 0.5511, 0.2273], ["Si", 0.2227, 0.6394, 0.7193], ["O", 0.2997, 0.0921, 0.9022], ["O", 0.7508, 0.3483, 0.2121], ["O", 0.218, 0.5949, 0.8461], ["O", 0.4397, 0.5857, 0.3924], ["O", 0.7486, 0.3741, 0.8961], ["O", 0.5132, 0.9932, 0.9039], ["O", 0.2831, 0.8723, 0.502], ["O", 0.4249, 0.3651, 0.3895], ["O", 0.8632, 0.748, 0.4287], ["O", 0.1155, 0.7875, 0.9361], ["O", 0.0079, 0.6361, 0.0702], ["O", 0.3976, 0.0401, 0.0933], ["O", 0.6101, 0.1876, 0.6144], ["Si", 0.9684, 0.4368, 0.3753], ["O", 0.4475, 0.462, 0.7997], ["O", 0.7476, 0.6492, 0.812], ["Si", 0.7007, 0.1775, 0.7151], ["Si", 0.849, 0.3612, 0.7959], ["O", 0.3228, 0.3068, 0.9392], ["O", 0.9328, 0.032, 0.9668], ["O", 0.9671, 0.6464, 0.8523], ["O", 0.8759, 0.9089, 0.5705], ["O", 0.8792, 0.4839, 0.7355], ["O", 0.693, 0.8356, 0.6902], ["O", 0.6285, 0.473, 0.37], ["O", 0.1955, 0.877, 0.1141], ["O", 0.0732, 0.413, 0.0223], ["O", 0.8915, 0.8082, 0.9901], ["O", 0.8963, 0.6902, 0.6419], ["O", 0.4959, 0.6231, 0.1297], ["O", 0.7229, 0.9437, 0.9383], ["Si", 0.167, 0.8512, 0.585], ["Si", 0.7177, 0.3719, 0.3454], ["O", 0.3198, 0.7497, 0.32], ["O", 0.4531, 0.1592, 0.4643], ["O", 0.2323, 0.1645, 0.5723], ["O", 0.6514, 0.7588, 0.3274], ["Si", 0.0137, 0.3042, 0.9836], ["O", 0.5567, 0.8593, 0.0849], ["Si", 0.5904, 0.1627, 0.4839], ["Si", 0.3895, 0.235, 0.3651], ["Si", 0.1335, 0.5075, 0.5387], ["Mg", 0.1722, 0.537, 0.991], ["O", 0.8005, 0.2764, 0.7039], ["O", 0.633, 0.1961, 0.8374], ["O", 0.5773, 0.7792, 0.8796], ["O", 0.5588, 0.6451, 0.7031], ["Si", 0.7885, 0.2371, 0.144], ["O", 0.0642, 0.7923, 0.5177], ["O", 0.1221, 0.5821, 0.6473], ["Si", 0.4567, 0.0507, 0.2135], ["Si", 0.9712, 0.6531, 0.2052], ["O", 0.2025, 0.7765, 0.6952]]}, "run_times": ["r²SCAN and HSE06 on the channel's crystal in our DFT code (4 atoms): 11 s on 16 vCPUs (Intel Xeon).", "melt, quench and vibrations of the glass with PET-MAD, 6 runs (116 atoms): 1,085 to 1,237 s each on 4 vCPUs (Intel Xeon).", "r²SCAN relaxation of the glass in our DFT code, 6 runs (116 atoms): 180 to 485 s each on 16 vCPUs (AMD EPYC, Intel Xeon).", "levels of the glass in our DFT code, once with HSE06 and twice with dielectric-dependent PBE0, 6 runs (116 atoms): 208 to 313 s each on 16 vCPUs (AMD EPYC).", "melt and quench of the insulator on the channel with PET-MAD, 10 runs (299 atoms): 1,183 to 1,968 s each on 16 vCPUs (AMD EPYC).", "r²SCAN relaxation of the stack in our DFT code, 10 runs (389 atoms): 320 to 684 s each on 16 vCPUs (AMD EPYC)."]}